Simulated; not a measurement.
{"formula": "C24H24N6O8S2Zn", "space_group": "P-1", "property": "electric field gradients and quadrupole couplings", "method": {"name": "r²SCAN+rVV10", "program": "dft", "known_error": "In our tests on 74 crystals, 83 quadrupole couplings of various elements lay typically 10% from the measured ones, and within 25% four times in five, though small ones can be far off."}, "notes": ["The gradients are for atoms at rest. Vzz is the tensor's principal value of largest size. A coupling is the size of eQVzz/h, for the isotope's tabulated quadrupole moment Q (Stone, IAEA, INDC(NDS)-0833, 2021). A site's number counts its element's sites in the structure's order.", "Our tests had no ²H, and no ¹⁴N in a molecule. Where water or a CH₃, NH₃ or NH₄ group turns, a measured coupling is an average, and can be far smaller.", "The remaining notes are on the crystal's structure and ground state.", "The gap in r²SCAN+rVV10 is typically 20 to 30% too narrow, by our tests."], "caution": "Some of these results are doubtful; see the notes after them.", "values": {"sites": {"N1": {"Vzz_1e21_V_per_m2": -10.3, "asymmetry": 0.26, "Vzz_axis": "at 59° to its shortest bond (to N)", "isotope": "14N", "quadrupole_coupling_size_MHz": 5.09, "highest_NQR_line_MHz": 4.16}, "N2": {"Vzz_1e21_V_per_m2": -5.91, "asymmetry": 0.42, "Vzz_axis": "at 68° to the line to its nearest atom, an H", "isotope": "14N", "quadrupole_coupling_size_MHz": 2.92, "highest_NQR_line_MHz": 2.49}, "N3": {"Vzz_1e21_V_per_m2": -10.9, "asymmetry": 0.38, "Vzz_axis": "at 60° to its shortest bond (to N)", "isotope": "14N", "quadrupole_coupling_size_MHz": 5.38, "highest_NQR_line_MHz": 4.55}, "H1": {"Vzz_1e21_V_per_m2": 2.87, "asymmetry": 0.07, "isotope": "2H", "quadrupole_coupling_size_MHz": 0.198, "highest_NQR_line_MHz": 0.152}, "H2": {"Vzz_1e21_V_per_m2": 3.23, "asymmetry": 0.11, "isotope": "2H", "quadrupole_coupling_size_MHz": 0.223, "highest_NQR_line_MHz": 0.174}, "H3": {"Vzz_1e21_V_per_m2": 3.21, "asymmetry": 0.13, "isotope": "2H", "quadrupole_coupling_size_MHz": 0.222, "highest_NQR_line_MHz": 0.174}, "H4": {"Vzz_1e21_V_per_m2": 2.86, "asymmetry": 0.03, "isotope": "2H", "quadrupole_coupling_size_MHz": 0.197, "highest_NQR_line_MHz": 0.15}, "H5": {"Vzz_1e21_V_per_m2": 2.78, "asymmetry": 0.06, "isotope": "2H", "quadrupole_coupling_size_MHz": 0.192, "highest_NQR_line_MHz": 0.147}, "H6": {"Vzz_1e21_V_per_m2": 2.82, "asymmetry": 0.06, "isotope": "2H", "quadrupole_coupling_size_MHz": 0.195, "highest_NQR_line_MHz": 0.149}, "H7": {"Vzz_1e21_V_per_m2": 2.8, "asymmetry": 0.07, "isotope": "2H", "quadrupole_coupling_size_MHz": 0.194, "highest_NQR_line_MHz": 0.149}, "H8": {"Vzz_1e21_V_per_m2": 3.58, "asymmetry": 0.11, "isotope": "2H", "quadrupole_coupling_size_MHz": 0.248, "highest_NQR_line_MHz": 0.192}, "H9": {"Vzz_1e21_V_per_m2": 3.37, "asymmetry": 0.12, "isotope": "2H", "quadrupole_coupling_size_MHz": 0.233, "highest_NQR_line_MHz": 0.182}, "H10": {"Vzz_1e21_V_per_m2": 2.79, "asymmetry": 0.06, "isotope": "2H", "quadrupole_coupling_size_MHz": 0.193, "highest_NQR_line_MHz": 0.147}, "H11": {"Vzz_1e21_V_per_m2": 2.85, "asymmetry": 0.05, "isotope": "2H", "quadrupole_coupling_size_MHz": 0.197, "highest_NQR_line_MHz": 0.15}, "H12": {"Vzz_1e21_V_per_m2": 2.89, "asymmetry": 0.05, "isotope": "2H", "quadrupole_coupling_size_MHz": 0.2, "highest_NQR_line_MHz": 0.152}, "Zn": {"Vzz_1e21_V_per_m2": -3.21, "asymmetry": 0.83, "isotope": "67Zn", "quadrupole_coupling_size_MHz": 9.46, "highest_NQR_line_MHz": 2.57}, "C1": {"Vzz_1e21_V_per_m2": -2.15, "asymmetry": 0.21}, "C2": {"Vzz_1e21_V_per_m2": -2.57, "asymmetry": 0.85}, "C3": {"Vzz_1e21_V_per_m2": 3.16, "asymmetry": 0.06}, "C4": {"Vzz_1e21_V_per_m2": 2.99, "asymmetry": 0.19}, "C5": {"Vzz_1e21_V_per_m2": 2.35, "asymmetry": 0.2}, "C6": {"Vzz_1e21_V_per_m2": 3.1, "asymmetry": 0.22}, "C7": {"Vzz_1e21_V_per_m2": 2.97, "asymmetry": 0.11}, "C8": {"Vzz_1e21_V_per_m2": 3.39, "asymmetry": 0.08}, "C9": {"Vzz_1e21_V_per_m2": -3.19, "asymmetry": 0.45}, "C10": {"Vzz_1e21_V_per_m2": 3.31, "asymmetry": 0.11}, "C11": {"Vzz_1e21_V_per_m2": 2.6, "asymmetry": 0.24}, "C12": {"Vzz_1e21_V_per_m2": -2.23, "asymmetry": 0.46}, "O1": {"Vzz_1e21_V_per_m2": 12.6, "asymmetry": 0.1, "isotope": "17O", "quadrupole_coupling_size_MHz": 7.8, "highest_NQR_line_MHz": 2.33}, "O2": {"Vzz_1e21_V_per_m2": 13.2, "asymmetry": 0.2, "isotope": "17O", "quadrupole_coupling_size_MHz": 8.2, "highest_NQR_line_MHz": 2.44}, "O3": {"Vzz_1e21_V_per_m2": -12.8, "asymmetry": 0.73, "isotope": "17O", "quadrupole_coupling_size_MHz": 7.9, "highest_NQR_line_MHz": 2.19}, "O4": {"Vzz_1e21_V_per_m2": 12.3, "asymmetry": 0.11, "isotope": "17O", "quadrupole_coupling_size_MHz": 7.59, "highest_NQR_line_MHz": 2.27}, "S": {"Vzz_1e21_V_per_m2": -2.4, "asymmetry": 0.68, "isotope": "33S", "quadrupole_coupling_size_MHz": 4.03, "highest_NQR_line_MHz": 2.16}}}, "structure": {"cell": {"a": 5.848, "b": 6.85, "c": 15.233, "alpha": 100.96, "beta": 99.56, "gamma": 96.75}, "sites": [["N", "2i", 0.1753, 0.7606, 0.5305], ["N", "2i", 0.2508, 0.2492, 0.0838], ["N", "2i", 0.3888, 0.7428, 0.5508], ["H", "2i", 0.0491, 0.3584, 0.2267], ["H", "2i", 0.1757, 0.3753, 0.0797], ["H", "2i", 0.211, 0.6803, 0.9672], ["H", "2i", 0.1818, 0.8662, 0.6947], ["H", "2i", 0.2574, 0.3261, 0.5505], ["H", "2i", 0.2137, 0.3539, 0.3876], ["H", "2i", 0.2796, 0.8498, 0.2465], ["H", "2i", 0.3626, 0.8042, 0.0574], ["H", "2i", 0.3843, 0.2509, 0.0485], ["H", "2i", 0.3497, 0.8696, 0.8554], ["H", "2i", 0.4136, 0.3523, 0.7159], ["H", "2i", 0.4354, 0.8645, 0.4104], ["Zn", "1a", 0, 0, 0], ["C", "2i", 0.0753, 0.2554, 0.7435], ["C", "2i", 0.0991, 0.7626, 0.4382], ["C", "2i", 0.1416, 0.2909, 0.5959], ["C", "2i", 0.1638, 0.8081, 0.2909], ["C", "2i", 0.2175, 0.3103, 0.2443], ["C", "2i", 0.2288, 0.3038, 0.6876], ["C", "2i", 0.2509, 0.8161, 0.3817], ["C", "2i", 0.3099, 0.3091, 0.3339], ["C", "2i", 0.3424, 0.249, 0.1762], ["C", "2i", 0.349, 0.8163, 0.7123], ["C", "2i", 0.4428, 0.8178, 0.8018], ["C", "2i", 0.4707, 0.7499, 0.6434], ["O", "2i", 0.0781, 0.4478, 0.908], ["O", "2i", 0.0871, 0.0893, 0.8825], ["O", "2i", 0.2725, 0.82, -0.0002], ["O", "2i", 0.4349, 0.32, 0.8767], ["S", "2i", 0.1793, 0.2807, 0.861]], "relaxed_in": "r²SCAN+rVV10", "starting_structure": "a measured one from the Crystallography Open Database"}, "ground_state": {"method": "r²SCAN+rVV10", "program": "dft", "energy_above_hull_meV_per_atom": 241, "magnetic_order": "none"}, "notes_on_the_results": {"notes": ["By Löwdin's projections, N1's p orbital along the axis of Vzz holds 1.55 electrons, and the two across it 1.07 each on average; N2's p orbital along the axis of Vzz holds 1.67 electrons, and the two across it 1.29 each on average; N3's p orbital along the axis of Vzz holds 1.56 electrons, and the two across it 1.06 each on average. These counts move charge from anions to cations, so they compare only between sites with like neighbours, and to about 0.03 electron. In our tests such counts followed large changes of a gradient, but not always those of about 10%.", "Where the asymmetry is near 1, Vzz's sign and axis say little."]}, "run_times": {"this_property": ["r²SCAN+rVV10 single point with electric field gradients (65 atoms, 72 k-points): 37 s on 16 vCPUs (AMD EPYC).", "r²SCAN+rVV10 single point (65 atoms, 72 k-points): 52 s on 16 vCPUs (AMD EPYC).", "Together these used 24 vCPU-minutes."]}}